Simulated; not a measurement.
{"formula": "Cu3SbSe3", "space_group": "Pnma", "property": "an insulator's optical gap, which is its quasiparticle gap less the exciton's binding", "method": {"name": "G₀W₀ with the Wannier–Mott model, starting from the crystal as relaxed in r²SCAN", "program": "dft", "as_run": ["Optical gap by G₀W₀, with the Wannier–Mott model in place of the Bethe–Salpeter equation, in the DFT code, from r²SCAN's states on its structure from r²SCAN. Spin–orbit coupling, phonons and the ions' screening are left out."], "by_quantity": ["optical gap: G₀W₀ and the Wannier–Mott model, for the lowest exciton, which may be dark or indirect; estimated for the indirect exciton, with the direct one at 1.40 eV, and with the binding by the Wannier–Mott model"], "in_general": "The lowest singlet exciton's binding energy is taken off G₀W₀'s gap from r²SCAN. Spin–orbit coupling, phonons and the ions' screening are left out. The result missed 45 measured optical gaps above 3 eV by 0.4 eV on average, against HSE06's 0.8. It averaged 0.3 eV too low above 5 eV. Those tests extrapolated the basis, where this calculation takes the DFT code's correction for it, and their errors needn't hold where compact d or f levels form a band edge. The DFT code calculates the quasiparticle levels and solves the equation. Our own scripts extrapolate both in k-points, apply the DFT code's correction for the incomplete basis, subtract the binding from the gap, and use the Wannier–Mott formula for an exciton that is too wide.", "caveats": ["No parameter was fitted to measurement, but r²SCAN is G₀W₀'s usual start here because it came nearest to measured gaps in tests, which may have included this crystal."]}, "notes": ["Optical gap by G₀W₀, with the Wannier–Mott model in place of the Bethe–Salpeter equation, in the DFT code, from r²SCAN's states on its structure from r²SCAN. Spin–orbit coupling, phonons and the ions' screening are left out."], "caution": "Some of these results are doubtful; see the notes after them.", "structure": {"cell": {"a": 8.017, "b": 10.604, "c": 6.829}, "sites": [["Cu", "4c", 0.209, 0.25, 0.0532], ["Cu", "8d", 0.1034, 0.0508, 0.2269], ["Sb", "4c", 0.2472, 0.25, 0.6165], ["Se", "4c", 0.0089, 0.25, 0.3555], ["Se", "8d", 0.1576, 0.0598, 0.8449]], "relaxed_in": "r²SCAN", "starting_structure": "a measured one from the Crystallography Open Database"}, "values": {"optical_gap_by_G₀W₀_and_the_Wannier–Mott_model_in_eV": "1.26 (estimated for the indirect exciton, with the direct one at 1.40 eV, and with the binding by the Wannier–Mott model)", "energy_of_the_lowest_direct_exciton_by_G₀W₀_and_the_Wannier–Mott_model_in_eV": 1.4, "excess_of_the_least_direct_gap_over_the_band_gap_by_G₀W₀_before_the_exciton_in_eV": 0.14, "binding_energy_of_the_exciton_that_the_optical_gap_counts_in_eV": "0.03 (by the Wannier–Mott model)", "band_gap_by_G₀W₀_before_the_exciton_in_eV": 1.29, "is_found_to_have_a_dark_or_weak_lowest_exciton_with_no_bright_line_within_0.4_eV_(counted_as_no_if_its_brightness_isn't_calculated)": false}, "notes_on_the_results": {"notes": ["Band gap by G₀W₀: 1.29 eV, indirect, from Γ to the zone-boundary point k = (0, 0.5, 0.5). The least direct gap is 1.43 eV, at a point near k = (0.16, 0, 0). Here k is in the reciprocal axes of the conventional cell.", "The bands' curvature at r²SCAN's least direct gap suggests an exciton with a radius of 23 Å, too wide for the equation's k-meshes, so the equation wasn't tried. The Wannier–Mott model stands in, with r²SCAN's masses and an electronic permittivity of 12.14 by perturbation theory. It gives a binding energy of 0.03 eV. The exciton's brightness isn't calculated.", "Optical gap: 1.26 eV, with a numerical error of about 0.25 eV. That error's share from the basis isn't measured for this crystal, but is taken as 40% of G₀W₀'s correction for it, and at least 0.25 eV. The optical gap is an estimate of the indirect exciton's energy. Only the direct exciton is calculated, which lies at 1.40 eV, and the indirect one is taken to be bound as strongly. Light makes an indirect exciton only with a phonon, so absorption begins weakly.", "The compact d levels of Cu converge very slowly with the basis in GW, so where they form a band edge, the gap rests on the DFT code's correction for that basis, and may be off by a few tenths of an eV. Spin–orbit coupling narrows r²SCAN's gap by 0.03 eV, which isn't included."], "on_the_method": {"caveats": ["The bands' curvature at r²SCAN's least direct gap suggests an exciton with a radius of 23 Å, too wide for the equation's k-meshes, so the equation wasn't tried. The Wannier–Mott model stands in, with r²SCAN's masses and an electronic permittivity of 12.14 by perturbation theory. It gives a binding energy of 0.03 eV.", "The optical gap is an estimate of the indirect exciton's energy.", "The compact d levels of Cu converge very slowly with the basis in GW, so where they form a band edge, the gap rests on the DFT code's correction for that basis, and may be off by a few tenths of an eV."], "uncertainty_of_the_calculation": {"optical gap": "0.25 eV"}}}, "run_times": {"this_calculation": ["G₀W₀@r²SCAN quasiparticle energies with their ground state (28 atoms, 4 k-points, 1,558 bands, 100 eV screening cutoff): 29 s on 16 vCPUs (AMD EPYC).", "G₀W₀@r²SCAN quasiparticle energies with their ground state (28 atoms, 12 k-points, 1,558 bands, 100 eV screening cutoff): 41 s on 60 vCPUs (AMD EPYC).", "G₀W₀@r²SCAN quasiparticle energies without the basis correction, with their ground state (28 atoms, 12 k-points, 1,558 bands, 100 eV screening cutoff): 2.8 min on 16 vCPUs (Intel Xeon).", "G₀W₀@r²SCAN quasiparticle energies with the basis correction, with their ground state (28 atoms, 12 k-points, 1,035 bands, 100 eV screening cutoff): 74 s on 16 vCPUs (Intel Xeon).", "r²SCAN single point with band energies, 4 runs (28 atoms): from 10 s (54 k-points, bands at 1 k-point) to 51 s (72 k-points, bands at 53 k-points) on 16 vCPUs, summing to 2.2 min.", "r²SCAN DFPT permittivity and Born charges with their ground state (28 atoms, 72 k-points, 480-point k-mesh for the field's response in a reduced basis): 37 min on 32 vCPUs (AMD EPYC).", "r²SCAN+SOC single point with band energies (28 atoms, 24 k-points, with a search for the band edges over many further k-points): 66 s on 16 vCPUs (AMD EPYC).", "Together these used 23 vCPU-hours."]}}